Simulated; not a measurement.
{"series": "V in the voids of amorphous Ta–Si–N with about 2.5 to 3 Ta to each Si", "what_changes": "the share of N", "about": "These values are gathered from the members' own records, and the series may have further members that aren't given here. A pair of members is compared in the methods that have both. The methods disagree on it if two put it in opposite orders, each by more than any stated margin, and it's otherwise too close to tell if one is within that margin. Signs are counted likewise. A percentage is null where the mean size is within the margin. Agreement between methods doesn't show that they're right.", "quantities": [{"quantity": "the mean solution energy of an extra atom that was put into a void, against its element, in eV", "methods_and_checks": ["Plane-wave PAW DFT, on paths that a learned potential proposed, in cells of 100 to 120 atoms that learned potentials quenched. The other methods are single points on them, and PBEsol's and RPBE's are scaled to their own volumes. This missed its check. It rests on three loose measurements of Cu's activation energy, with a mark of 25% on average. The last probably includes the energy of solution, and our mean top over the element is 58% under it. We found no value that we could use for amorphous Ta–N, Ta–Si–N, Ti–Si–N, W–N or a carbide. In 32 scored cases in metallic glasses the same barrier was on average 53% off, and too low in all. So these single hops' barriers and rates shouldn't be taken for those of long-range diffusion. No solution energy was checked. Sites differ, so in nitrides and carbides a case's mean solution energy has a standard error of about 0.24 eV (34% of its typical size), and its mean barrier one of 0.23 eV (18%). In other hosts those are 0.16 eV (26%) and 0.18 eV (16%)."], "members": [{"member": "amorphous Ta₅₀Si₂₀N₃₀", "note": "In 1 of 6 places it took a host atom's site. Its record has doubts on 3 of 6 places.", "r²SCAN": -0.66, "PBEsol": -0.79, "RPBE": -0.54}, {"member": "amorphous Ta₃₆Si₁₄N₅₀", "note": "Its record has doubts on 3 of 6 places.", "r²SCAN": -0.68, "PBEsol": -0.74, "RPBE": -0.32}], "agreement": {"margin": 0.05, "all methods": {"on_each_member's_sign": {"agree": 2, "disagree": 0}, "on_each_pair's_order": {"agree": 0, "disagree": 0, "too_close_to_tell": 1}}, "PBEsol against r²SCAN": {"on_each_member's_sign": {"agree": 2, "disagree": 0}, "on_each_pair's_order": {"agree": 0, "disagree": 0, "too_close_to_tell": 1}, "mean_difference": -0.095, "mean_absolute_difference_as_percent_of_the_mean_size": 14.2, "mean_absolute_difference_in_changes_between_members_as_percent_of_their_mean_size": null}, "RPBE against r²SCAN": {"on_each_member's_sign": {"agree": 2, "disagree": 0}, "on_each_pair's_order": {"agree": 0, "disagree": 0, "too_close_to_tell": 1}, "mean_difference": 0.24, "mean_absolute_difference_as_percent_of_the_mean_size": 35.8, "mean_absolute_difference_in_changes_between_members_as_percent_of_their_mean_size": null}}}, {"quantity": "the mean barrier of the lowest single hop that was found from where it came to rest, in eV", "methods_and_checks": ["Plane-wave PAW DFT, on paths that a learned potential proposed, in cells of 100 to 120 atoms that learned potentials quenched. The other methods are single points on them, and PBEsol's and RPBE's are scaled to their own volumes. This missed its check. It rests on three loose measurements of Cu's activation energy, with a mark of 25% on average. The last probably includes the energy of solution, and our mean top over the element is 58% under it. We found no value that we could use for amorphous Ta–N, Ta–Si–N, Ti–Si–N, W–N or a carbide. In 32 scored cases in metallic glasses the same barrier was on average 53% off, and too low in all. So these single hops' barriers and rates shouldn't be taken for those of long-range diffusion. No solution energy was checked. Sites differ, so in nitrides and carbides a case's mean solution energy has a standard error of about 0.24 eV (34% of its typical size), and its mean barrier one of 0.23 eV (18%). In other hosts those are 0.16 eV (26%) and 0.18 eV (16%)."], "members": [{"member": "amorphous Ta₅₀Si₂₀N₃₀", "note": "In 1 of 6 places it took a host atom's site. Its record has doubts on 3 of 6 places.", "PBEsol": 1.83, "RPBE": 1.61}, {"member": "amorphous Ta₃₆Si₁₄N₅₀", "note": "Its record has doubts on 3 of 6 places.", "r²SCAN": 1.27, "PBEsol": 1.24, "RPBE": 1.17}]}, {"quantity": "the mean energy at that hop's top, against the guest's element, in eV", "methods_and_checks": ["Plane-wave PAW DFT, on paths that a learned potential proposed, in cells of 100 to 120 atoms that learned potentials quenched. The other methods are single points on them, and PBEsol's and RPBE's are scaled to their own volumes. This missed its check. It rests on three loose measurements of Cu's activation energy, with a mark of 25% on average. The last probably includes the energy of solution, and our mean top over the element is 58% under it. We found no value that we could use for amorphous Ta–N, Ta–Si–N, Ti–Si–N, W–N or a carbide. In 32 scored cases in metallic glasses the same barrier was on average 53% off, and too low in all. So these single hops' barriers and rates shouldn't be taken for those of long-range diffusion. No solution energy was checked. Sites differ, so in nitrides and carbides a case's mean solution energy has a standard error of about 0.24 eV (34% of its typical size), and its mean barrier one of 0.23 eV (18%). In other hosts those are 0.16 eV (26%) and 0.18 eV (16%)."]}]}